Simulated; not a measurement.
{"formula": "CrTiSbO6", "space_group": "P4_2nm", "property": "magnetic ordering temperature, exchange couplings and magnons", "method": {"name": "r²SCAN+U (U = 1 eV on Cr and 1.4 eV on Ti) fit to collinear orders' energies, with a classical Monte Carlo", "program": "The DFT code and UppASD 6.0.2", "known_error": "On oxides and fluorides with a U it was mostly too low, and came within a quarter of the measured ordering temperature for 7 of 9 in our first test but only 1 of 11 in a second, where it gave 0.1 to 2 times the measured one, and it was far too high for a ferromagnetic iodide."}, "notes": ["The couplings are from the energies of collinear orders, with the relaxed crystal held. 14 runs were made, in cells of up to 36 atoms. The k-meshes have 24 to 75 points.", "The magnons are from linear spin-wave theory without anisotropy.", "The Curie–Weiss temperature is much rougher than an ordering temperature, and can have the wrong sign where couplings compete.", "A coupling's neighbours are the number of such pairs that an atom of its first site has, on average.", "With the same couplings, quantum spins S would have mean-field and Curie–Weiss temperatures (S + 1)/S times as large as these classical ones.", "With a U the couplings and magnons may still be too strong. Classical spins order too low, which can hide that in the temperature.", "The values leave out spin–orbit coupling.", "The remaining notes are on the crystal's structure and ground state.", "In our tests on oxides, the gap in r²SCAN with a U missed measured ones by 0.5 eV on average, and was about as often too wide as too narrow.", "r²SCAN+U can choose the wrong magnetic order, or give one to a crystal that really has none."], "caution": "Some of these results are doubtful; see the notes after them.", "values": {"neel_temperature_K": 5.3, "mean_field_temperature_K": 8.2, "curie_weiss_temperature_K": -18, "model_keeps_the_order": true, "magnon_bandwidth_meV": 1.8, "fastest_magnon_speed_km_per_s": 0.92, "slowest_magnon_speed_km_per_s": 0.61, "mean_spins_with_what_they_induce_μB": {"Cr": 3.0}, "chief_couplings": [{"pair": "Cr–Cr", "distance_Å": 4.61, "neighbours": 4, "spins": "opposed", "J_meV": -0.43}, {"pair": "Cr–Cr", "distance_Å": 5.59, "neighbours": 4, "spins": "opposed", "J_meV": -0.4}, {"pair": "Cr–Cr", "distance_Å": 5.59, "neighbours": 4, "spins": "parallel", "J_meV": -0.17}, {"pair": "Cr–Cr", "distance_Å": 6.51, "neighbours": 2, "spins": "parallel", "J_meV": -0.29}, {"pair": "Cr–Cr", "distance_Å": 9.08, "neighbours": 2, "spins": "opposed", "J_meV": -0.03}]}, "structure": {"cell": {"a": 4.607, "c": 9.083}, "sites": [["Cr", "2a", 0, 0, 0], ["Ti", "2a", 0, 0, 0.3299], ["Sb", "2a", 0, 0, 0.6663], ["O", "4c", 0.1941, 0.1941, 0.4986], ["O", "4c", 0.1945, 0.1945, 0.1693], ["O", "4c", 0.1961, 0.1961, 0.8324]], "relaxed_in": "r²SCAN+U (U = 1 eV on Cr and 1.4 eV on Ti)", "starting_structure": "a calculated one from the Materials Project"}, "ground_state": {"method": "r²SCAN+U", "program": "dft", "energy_above_hull_meV_per_atom": 2, "magnetic_order": "antiferromagnetic"}, "notes_on_the_results": {"notes": ["They are fitted to E = −Σ J e·e over pairs of unit vectors, so a positive J favours parallel spins. There are 5 couplings, out to 9.1 Å, which take in those of longer bonds. The fit has no separate term for 3 bonds within that reach. The fit misses the energies by 0.00 meV per spin, where those energies span 3.4 meV per spin.", "All of one atom's couplings add up to: Cr +2.13 meV. In such a sum each counts as positive where it favours this order. In the model, parallel spins lie 3.4 meV per spin above this order, with the structure held.", "In the model this order is stable against every small turn, so no spiral, canting or other order lies lower.", "Couplings that oppose this order cancel 37% of those that favour it. The Monte Carlo's figure is sensitive to errors in that share."]}, "run_times": {"this_property": ["r²SCAN+U single point, 9 runs (spin-polarised): from 21 s (18 atoms, 75 k-points) to 56 s (36 atoms, 32 k-points) on 4 vCPUs (AMD EPYC), summing to 6.2 min.", "r²SCAN+U single point, 5 runs (36 atoms, spin-polarised): from 20 s (24 k-points) to 29 s (32 k-points) on 16 vCPUs (AMD EPYC), summing to 2.1 min.", "UppASD, classical Heisenberg Monte Carlo temperature scan with the model's ground state and spin waves (4 spins and 32 couplings per cell, supercells of some thousands of spins): 17 s on 16 vCPUs (Intel Xeon).", "Together these used 63 vCPU-minutes."]}}